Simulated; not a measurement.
{"formula": "W2N", "space_group": "P6_3/mmc", "property": "a calculation that gave no result", "of": {"calculation": "a search for hops in a learned potential", "settings": {"ion": "N", "by": "interstitial"}}, "method": {"name": "a search for hops in a learned potential, for the crystal as relaxed in r²SCAN", "program": "UPET 0.3.1, and the DFT code"}, "structure": {"cell": {"a": 2.85, "c": 10.33}, "sites": [["W", "4f", "1/3", "2/3", 0.6118], ["N", "2c", "1/3", "2/3", 0.25]], "relaxed_in": "r²SCAN", "starting_structure": "a calculated one from the Alexandria database"}, "ground_state": {"method": "r²SCAN", "program": "dft", "energy_above_hull_meV_per_atom": 72, "magnetic_order": "none"}, "notes_on_the_results": {"notes": ["No barrier is given for interstitial N, since the search in the learned potential failed to reach the saddle of a hop that may decide the barrier, and a second search, in PET-OMat, gave no sound path either. So DFT had no sound path to calculate. The search ran in the learned potential PET-MAD, in a supercell of 54 atoms that repeats every 8.6 Å, with the crystal's lattice held. The interstitial and its saddles were then relaxed again in a cell of 324 atoms (14.8 Å), whose energies are given. The interstitial is at (0.00, 0.00, 0.00), with 6 W at 2.08 Å and 6 N at 3.06 Å. Energies are counted from the interstitial's lowest form. The lowest hop is one of 2.85 Å along a, with its saddle at 3.15 eV. Of 7 candidate hops, 1 was followed to a saddle. As the potential relaxes them, without DFT, the hops that it followed to a saddle cross the crystal in the ab plane at 3.15 eV, which is at best an upper limit. That figure doesn't count as a value. Halfway along, and roughly relaxed by the potential in the smaller cell, one hop whose saddle wasn't reached lies at 3.31 eV. The search broke down there, so that is no result. Its band had its highest image at 37.68 eV when given up, which is no result either. The search was then repeated with PET-OMat as the potential. As the potential relaxes them, without DFT, the hops that it followed to a saddle cross the crystal in the ab plane at 2.72 eV, which is at best an upper limit. That figure doesn't count as a value. Halfway along, and roughly relaxed by the potential in the smaller cell, one hop whose saddle wasn't reached lies at 4.97 eV. The search broke down there, so that is no result. Its band had its highest image at 7.91 eV when given up, which is no result either. Every barrier, place, length and energy here, but the perfect crystal's, comes from structures that the learned potential relaxed and DFT didn't. Fixed settings of the search for hops, unless a run says otherwise: BFGS relaxes the defect's forms to 0.015 eV/Å or for 150 steps, whichever comes first. A band starts with 5 to 9 images between its ends, and has springs of 1 eV/Å² and the improved tangent. FIRE moves it to 0.3 eV/Å or for 25 steps, and then, with its top image climbing and looser limits for the others, to 0.04 eV/Å or for 80 steps. A band that passes a resting place is split there. A top image that hasn't settled is then moved on its own, by BFGS. A hop is given up if its ends relax to other places, if over 0.12 eV/Å is left on its top image, or if an atom jumps over 2.2 Å between images. In a larger cell BFGS relaxes each form and saddle to 0.01 eV/Å or for 110 steps, with a saddle kept from moving along its band. Any band still running 120 minutes into the search is stopped, and so is any relaxation at 180 minutes. Within one search, any second potential only recalculates the energies, with no atom moved, and its figures aren't given here."]}, "run_times": {"this_calculation": ["The learned potential PET-MAD, relaxations and nudged elastic bands for an interstitial's hops (55 atoms, at least 1 path, minima and saddles relaxed again with 325 atoms): 21 min on 16 vCPUs (AMD EPYC).", "The learned potential PET-OMat, relaxations and nudged elastic bands for an interstitial's hops (55 atoms, at least 1 path, minima and saddles relaxed again with 325 atoms): 16 min on 16 vCPUs (Intel Xeon).", "Together these used 9.7 vCPU-hours."]}}